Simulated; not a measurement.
{"material": "amorphous SiO₂/largely crystalline HfO₂ with an oxide layer of 75% B and 25% Zr", "family": "dipole layers between amorphous silica and largely crystalline hafnia", "design": {"dopant": "B", "codopant": "Zr", "share": 25}, "added_cations_1e14_per_cm2": {"B": 5.44, "Zr": 1.81}, "method": "Learned potentials made this structure. NEP89 quenched the two films, and PET-MAD relaxed them, and then, with every mass set to 25 u, melted the middle of the stack at 5000 K, held it at 3200 K for 4.5 ps, cooled it to 1400 K in 9 ps and then to 100 K, and relaxed it. r²SCAN at 500 eV (PAW, Γ point, dipole correction) then relaxed it for up to 12 steps, towards 0.12 eV/Å. Atoms tagged 0 stayed where the potentials put them, and those tagged 2 moved as one body. The undoped stacks' and crystalline oxides' values were calculated beforehand in the DFT code, with the same PAW files. A threshold shift is the vacuum step of a blank, which is the same stack with a layer of HfO₂, less this stack's.", "check_against_measurements": "This method missed its check: for six elements, differences between mean shifts were 0.32 V off, where 0.25 was allowed and predicting no change gives 0.44. That supports a large change's direction, and not its size. The other quantities are unchecked. No measured shift was compared for B. No measured shift was compared for Zr.", "limits": "There is no silicon channel, gate metal or fixed charge, and the layer was put at the interface by hand. The potentials have no explicit long-range electrostatics. PET-MAD's energies favour large dipoles more than r²SCAN's do, so it probably exaggerates differences between layers. The slab's free faces can set its gap. The melt's height is fixed by an assumed volume for each oxide, which the added thickness mostly repeats.", "note": "This is one small glass. Its step scatters from glass to glass by 0.6 to 1.2 V, depending on the layer, so only the mean of many is a prediction. A state's shares are as the DFT code divides it among the atoms, and another division would give other shares.", "zero_of_the_shifts": "The blank only adds HfO₂ to HfO₂, which should shift nothing, yet its vacuum step lies 0.26 ± 0.05 V from that of the stack with no layer, for an unknown cause. So the zero of these shifts is unsure by about that much, and those from the blank were mostly more negative than the measured ones. This layer's mean shift is negative from the blank and positive from the stack with no layer, so the calculation doesn't show which way it moves a threshold.", "threshold_shift_of_all_cells_V": {"mean": -0.006, "standard_error": 0.083, "cells": 126, "mean_from_the_stack_with_no_layer": 0.252}, "r2SCAN": {"vacuum_step_hafnia_less_silica_eV": -2.151, "slab_gap_eV": 4.414, "highest_filled_state_shares": {"O": 0.94, "Si": 0.0, "Hf": 0.05, "B": 0.0, "Zr": 0.0}, "lowest_empty_state_shares": {"O": 0.39, "Si": 0.0, "Hf": 0.6, "B": 0.0, "Zr": 0.0}, "threshold_shift_V": 1.384, "largest_force_left_eV_per_angstrom": 0.189, "dopants": {"B": {"effective_coordination_number": 2.97, "oxygen_bond_angstrom": 1.368, "share_of_its_oxygens_on_Si": 0.12, "share_of_its_oxygens_on_Hf": 0.53}, "Zr": {"effective_coordination_number": 4.41, "oxygen_bond_angstrom": 2.034, "share_of_its_oxygens_on_Si": 0.1, "share_of_its_oxygens_on_Hf": 0.4}}, "Si_O_Si_bridges": 46, "oxygens_on_one_Si": 4, "O_O_bonds": 0}, "structure_from_the_learned_potentials": {"cell_angstrom": [10.5, 10.5, 29.0], "elements": "O Si Si O O Si Si O O Si O O O O O O Si Si O O O O O Si O O O O O Si O O Si Si Si O O O O O Si O Si O O Si O Si O O O O O O Si Si Si O Si O Si O O O O O Si Si Si O O O O O Hf O O O O O Hf O Hf O Hf O O O O Hf O O O O O Hf O Hf Hf O Hf O O Hf Hf O O O O Hf O O Hf O O Hf Hf O Hf Hf O Hf Hf O O O Hf O O O O Hf O Hf O O Hf Hf O O O O O O O O B O O B O O O Zr B O O Zr B O O O O B B", "tags": "100010010110110111110011000011111010011100101100100110011100101100100111222212212121221211222221122221211212112212211212111111212112211222111111111111111111111111111", "positions_angstrom": [[1.016, 3.625, 10.738], [0.858, 0.258, 6.639], [0.683, 7.931, 6.291], [0.767, 7.976, 7.921], [8.076, 1.972, 10.734], [5.648, 7.048, 6.546], [1.409, 3.101, 6.704], [4.406, 5.876, 12.639], [6.904, 7.275, 5.494], [2.882, 1.142, 13.145], [0.469, 6.651, 15.419], [8.52, 2.298, 8.167], [4.156, 1.709, 12.259], [4.415, 10.191, 10.608], [2.857, 6.079, 8.011], [2.14, 10.472, 12.295], [2.904, 6.343, 13.103], [4.411, 1.319, 10.662], [8.488, 7.889, 11.267], [2.009, 8.886, 10.157], [10.346, 3.455, 6.446], [1.143, 9.414, 5.757], [1.774, 2.354, 13.394], [9.565, 9.106, 11.322], [4.306, 6.373, 5.89], [8.108, 4.556, 6.945], [7.948, 8.412, 7.578], [8.141, 2.042, 5.694], [6.556, 0.076, 11.935], [7.281, 2.428, 9.407], [9.713, 5.545, 11.366], [1.629, 6.13, 10.21], [5.353, 6.559, 11.492], [8.178, 8.204, 5.957], [5.812, 9.496, 11.006], [1.36, 10.481, 8.162], [1.685, 6.778, 5.763], [2.986, 1.734, 10.025], [6.595, 9.314, 9.598], [2.785, 7.87, 12.538], [8.206, 0.493, 6.247], [6.148, 6.028, 7.694], [7.862, 1.029, 12.056], [6.993, 0.261, 7.342], [1.668, 5.402, 12.608], [1.882, 8.97, 11.781], [1.627, 2.932, 8.291], [8.802, 3.104, 6.77], [9.998, 9.439, 9.787], [5.395, 8.51, 7.275], [6.852, 3.969, 9.196], [9.081, 10.457, 12.054], [4.423, 6.552, 10.138], [9.749, 0.4, 6.761], [2.838, 5.842, 6.417], [2.222, 3.111, 9.756], [8.357, 6.328, 10.832], [6.853, 5.888, 11.38], [6.639, 9.308, 8.01], [1.596, 1.596, 6.071], [0.804, 5.167, 11.252], [2.412, 4.269, 6.131], [5.617, 8.126, 11.805], [5.732, 1.811, 9.776], [9.667, 7.594, 5.768], [8.064, 9.692, 5.252], [3.101, 5.811, 9.561], [0.899, 9.18, 9.012], [7.376, 5.182, 8.262], [8.333, 6.08, 9.222], [0.205, 3.787, 14.682], [3.389, 4.238, 9.803], [4.711, 6.528, 21.936], [4.381, 8.277, 23.747], [3.232, 10.028, 23.321], [7.19, 4.778, 23.701], [8.659, 1.23, 19.815], [9.634, 8.281, 23.744], [7.233, 10.031, 21.742], [0.385, 10.371, 15.412], [0.569, 1.278, 22.215], [1.12, 6.835, 18.06], [5.826, 4.777, 22.223], [8.81, 4.797, 20.14], [3.236, 3.028, 23.319], [1.938, 4.783, 23.697], [6.122, 8.292, 20.13], [7.238, 6.522, 21.74], [6.276, 6.693, 18.157], [7.586, 9.94, 19.607], [4.709, 3.028, 21.928], [4.707, 10.031, 21.937], [9.96, 6.532, 21.932], [1.936, 1.278, 23.687], [9.633, 4.783, 23.748], [2.299, 10.045, 19.641], [5.746, 4.77, 16.338], [8.489, 6.528, 23.324], [5.824, 1.28, 22.226], [9.631, 1.274, 23.743], [8.487, 3.029, 23.33], [9.054, 6.416, 17.917], [1.983, 3.032, 21.735], [4.987, 4.914, 18.286], [7.727, 1.906, 15.335], [7.239, 3.029, 21.743], [3.536, 1.139, 19.813], [9.959, 3.032, 21.939], [1.054, 9.995, 18.028], [10.175, 1.133, 18.445], [9.953, 10.028, 21.926], [7.192, 8.278, 23.693], [2.56, 2.897, 19.658], [1.983, 10.025, 21.734], [1.988, 6.528, 21.735], [7.645, 3.029, 19.709], [7.631, 6.458, 19.579], [4.378, 1.283, 23.747], [4.972, 8.25, 18.463], [3.235, 6.527, 23.322], [3.313, 4.773, 19.733], [5.07, 1.161, 18.091], [2.326, 6.573, 19.526], [2.748, 6.319, 14.708], [0.913, 1.22, 20.121], [8.496, 0.067, 15.111], [0.574, 4.782, 22.22], [9.564, 1.583, 16.471], [1.94, 8.28, 23.692], [1.844, 2.431, 15.713], [0.848, 8.337, 20.106], [8.487, 10.027, 23.323], [7.189, 1.282, 23.702], [10.159, 8.132, 18.437], [6.23, 9.864, 18.13], [4.38, 4.774, 23.742], [0.573, 8.282, 22.216], [5.821, 8.279, 22.223], [3.428, 8.353, 19.794], [6.192, 1.439, 19.816], [0.714, 4.598, 19.989], [9.061, 9.91, 18.141], [9.627, 3.246, 18.702], [6.14, 4.787, 20.075], [1.198, 4.316, 17.075], [4.162, 3.002, 18.171], [1.544, 3.027, 16.889], [2.194, 8.277, 15.83], [1.565, 2.197, 17.98], [6.925, 4.247, 16.652], [0.348, 8.561, 12.138], [3.811, 6.578, 18.037], [7.689, 1.956, 13.362], [10.114, 5.087, 16.207], [1.787, 7.072, 15.348], [8.077, 4.025, 15.883], [6.152, 1.605, 16.453], [2.246, 10.182, 16.066], [9.965, 4.268, 19.56], [3.294, 0.456, 14.559], [8.666, 8.164, 19.879], [3.706, 10.086, 17.695], [6.981, 3.777, 17.985], [1.234, 2.912, 14.524], [9.681, 0.391, 15.644]]}, "structure_after_r2SCAN": {"cell_angstrom": [10.5, 10.5, 29.0], "elements": "O Si Si O O Si Si O O Si O O O O O O Si Si O O O O O Si O O O O O Si O O Si Si Si O O O O O Si O Si O O Si O Si O O O O O O Si Si Si O Si O Si O O O O O Si Si Si O O O O O Hf O O O O O Hf O Hf O Hf O O O O Hf O O O O O Hf O Hf Hf O Hf O O Hf Hf O O O O Hf O O Hf O O Hf Hf O Hf Hf O Hf Hf O O O Hf O O O O Hf O Hf O O Hf Hf O O O O O O O O B O O B O O O Zr B O O Zr B O O O O B B", "tags": "100010010110110111110011000011111010011100101100100110011100101100100111222212212121221211222221122221211212112212211212111111212112211222111111111111111111111111111", "positions_angstrom": [[1.149, 3.577, 10.772], [0.858, 0.258, 6.639], [0.683, 7.931, 6.291], [0.767, 7.976, 7.921], [8.071, 2.002, 10.761], [5.648, 7.048, 6.546], [1.409, 3.101, 6.704], [4.493, 5.765, 12.515], [6.904, 7.275, 5.494], [3.307, 1.018, 13.126], [1.124, 6.881, 15.85], [8.52, 2.298, 8.167], [4.429, 1.669, 12.123], [4.514, 10.131, 10.526], [2.857, 6.079, 8.011], [2.433, 10.378, 12.367], [3.032, 6.272, 13.04], [4.52, 1.259, 10.535], [8.617, 7.818, 11.313], [2.038, 8.902, 10.147], [10.346, 3.455, 6.446], [1.143, 9.414, 5.757], [2.244, 2.223, 13.468], [9.653, 9.065, 11.338], [4.306, 6.373, 5.89], [8.108, 4.556, 6.945], [7.948, 8.412, 7.578], [8.141, 2.042, 5.694], [6.639, 0.03, 11.935], [7.32, 2.43, 9.388], [9.81, 5.476, 11.333], [1.756, 6.091, 10.253], [5.453, 6.509, 11.427], [8.178, 8.204, 5.957], [5.9, 9.451, 10.994], [1.36, 10.481, 8.162], [1.685, 6.778, 5.763], [3.074, 1.69, 9.964], [6.697, 9.259, 9.601], [2.882, 7.79, 12.489], [8.206, 0.493, 6.247], [6.148, 6.028, 7.694], [7.943, 0.996, 12.045], [6.993, 0.261, 7.342], [1.729, 5.373, 12.649], [2.003, 8.944, 11.777], [1.627, 2.932, 8.291], [8.802, 3.104, 6.77], [10.01, 9.4, 9.792], [5.395, 8.51, 7.275], [6.852, 3.969, 9.196], [9.148, 10.426, 12.012], [4.536, 6.52, 10.064], [9.749, 0.4, 6.761], [2.838, 5.842, 6.417], [2.304, 3.072, 9.725], [8.456, 6.28, 10.82], [6.953, 5.848, 11.368], [6.639, 9.308, 8.01], [1.596, 1.596, 6.071], [0.91, 5.12, 11.263], [2.412, 4.269, 6.131], [5.692, 8.074, 11.785], [5.813, 1.73, 9.63], [9.667, 7.594, 5.768], [8.064, 9.692, 5.252], [3.195, 5.776, 9.533], [0.899, 9.18, 9.012], [7.376, 5.182, 8.262], [8.376, 6.057, 9.208], [0.955, 3.751, 14.826], [3.477, 4.196, 9.734], [6.033, 6.315, 22.05], [5.703, 8.064, 23.861], [4.554, 9.815, 23.435], [8.512, 4.565, 23.814], [9.915, 0.987, 19.891], [10.956, 8.068, 23.858], [8.554, 9.818, 21.855], [1.463, 10.539, 15.828], [1.89, 1.065, 22.328], [2.399, 6.651, 18.196], [7.147, 4.564, 22.336], [10.066, 4.603, 20.288], [4.557, 2.814, 23.432], [3.259, 4.57, 23.811], [7.425, 8.049, 20.235], [8.56, 6.309, 21.853], [7.515, 6.461, 18.278], [8.868, 9.718, 19.697], [6.03, 2.815, 22.042], [6.029, 9.818, 22.05], [11.281, 6.318, 22.045], [3.258, 1.065, 23.801], [10.955, 4.57, 23.861], [3.54, 9.842, 19.754], [6.731, 4.531, 16.513], [9.81, 6.315, 23.438], [7.145, 1.067, 22.339], [10.953, 1.061, 23.856], [9.808, 2.816, 23.443], [10.236, 6.167, 18.086], [3.305, 2.819, 21.848], [6.168, 4.698, 18.494], [8.613, 1.902, 15.265], [8.56, 2.815, 21.856], [4.761, 0.933, 19.893], [11.281, 2.819, 22.052], [2.283, 9.787, 18.177], [11.387, 0.926, 18.464], [11.275, 9.815, 22.04], [8.514, 8.065, 23.806], [3.739, 2.687, 19.716], [3.305, 9.812, 21.848], [3.309, 6.314, 21.848], [8.89, 2.81, 19.804], [8.877, 6.257, 19.717], [5.699, 1.069, 23.86], [6.248, 8.03, 18.572], [4.557, 6.314, 23.436], [4.522, 4.571, 19.87], [6.262, 0.952, 18.23], [3.589, 6.415, 19.658], [3.073, 6.222, 14.649], [2.177, 1.051, 20.183], [9.745, 0.312, 14.892], [1.896, 4.569, 22.334], [10.417, 1.584, 16.713], [3.262, 8.067, 23.805], [2.875, 2.614, 15.671], [2.128, 8.129, 20.213], [9.808, 9.814, 23.437], [8.511, 1.069, 23.816], [11.417, 7.911, 18.492], [7.447, 9.675, 18.27], [5.701, 4.561, 23.855], [1.894, 8.068, 22.33], [7.143, 8.066, 22.336], [4.73, 8.19, 19.906], [7.446, 1.243, 19.939], [1.971, 4.349, 20.114], [10.283, 9.677, 18.192], [10.839, 3.006, 18.904], [7.412, 4.574, 20.217], [2.02, 4.24, 17.19], [5.356, 2.795, 18.318], [2.554, 3.034, 16.917], [3.131, 8.207, 15.882], [2.737, 2.11, 17.94], [7.944, 4.069, 16.775], [0.461, 8.61, 12.169], [5.051, 6.386, 18.19], [7.938, 1.838, 13.424], [10.948, 5.038, 16.336], [2.434, 7.107, 15.478], [9.02, 3.954, 15.907], [7.234, 1.398, 16.522], [3.357, 10.084, 16.185], [11.204, 4.042, 19.717], [3.966, 0.347, 14.455], [9.961, 7.954, 19.969], [4.904, 9.93, 17.722], [8.152, 3.592, 18.089], [2.002, 2.912, 14.61], [10.729, 0.567, 15.775]]}, "run_times": ["melt and quench of 2 cells with the learned potential PET-MAD, 64 runs (165 atoms): 2,003 to 8,393 s each on 4 vCPUs (AMD EPYC, Intel Xeon).", "r²SCAN relaxation, 128 runs (165 atoms): 113 to 844 s each on 16 vCPUs (AMD EPYC, Intel Xeon).", "HSE06 single point, 4 runs (165 atoms): 447 to 680 s each on 16 vCPUs (AMD EPYC, Intel Xeon)."]}